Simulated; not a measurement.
{"formula": "C11H18O4", "space_group": "P-1", "property": "relaxed structure and formation energy", "method": {"name": "r²SCAN+rVV10", "program": "dft", "known_error": "On molecular and organic crystals with hydrogen in our tests, none with a Hubbard U, it put 14 formation energies 0.1 eV per atom below their measured enthalpies, and made volumes 5% too small, on average. Its competing phases and elements may have used any of our builds. Put on one zero, their energies agreed within 0.13 meV per atom in nine of ten, but about one magnetic run in fifty ended in another state."}, "notes": ["A learned potential took the relaxation's first steps, and DFT finished it. No distortion of lower symmetry was looked for, except any that an order of spins or orbitals brings, so the crystal may be unstable against one.", "The hull is built from a list of measured and predicted phases of these elements, in the same method. Most of those were relaxed by a learned potential and then loosely by DFT, which in a few left the potential's cell as it was.", "The formation energy leaves out zero-point energy, which matters with so much hydrogen.", "The cohesive energy is relative to free atoms, and not to free molecules.", "An organic compound can lie far above the hull and still keep, since its bonds change only over high barriers.", "The groups are judged by their atoms' distances, and leave out bonds to metals.", "A label such as C1 counts that element's sites, in the structure's order.", "The formation energy is relative to graphite, H₂ molecules and O₂ molecules.", "Our list of phases has no other structure of this formula, so none was compared.", "In a crystal of molecules, the gap in r²SCAN+rVV10 was typically 35 to 45% narrower than by G₀W₀ in our tests."], "values": {"formation_energy_eV_per_atom": -0.361, "energy_above_hull_meV_per_atom": 125, "cohesive_energy_eV_per_atom": 4.55, "band_gap_eV": 5.25, "gap_is_direct": true, "least_direct_gap_eV": 5.25, "density_g_per_cm3": 1.35, "volume_Å3_per_atom": 8.0, "magnetic_order": "none", "covalent_groups_of_non_metals_per_formula_unit": {"C11H18O4": 1}, "dimensions_of_bonding": 0, "is_polar": false, "nearest_neighbours_Å": {"C–H": 1.09, "C–O": 1.21}, "neighbours": {"C1 and C4": "2 O at 1.21 to 1.34 Å (118 to 124° apart) and 1 C at 1.50 Å", "C2": "2 H at 1.09 Å (108° apart) and 2 C at 1.50 and 1.54 Å (C–C–C 113°)", "C3, C8, C10 and C11": "3 H at 1.09 Å and 1 C at 1.50 to 1.53 Å", "C5 and C9": "1 H at 1.09 to 1.10 Å and 3 C at 1.53 to 1.54 Å", "C6 and C7": "1 H at 1.09 Å, 1 O at 1.46 to 1.47 Å and 2 C at 1.51 to 1.53 Å", "H1, H2, H3, H4, H5, H6, H7, H8, H9, H10, H11, H12, H13, H14, H15, H16, H17 and H18": "1 C at 1.09 to 1.10 Å", "O1 and O4": "2 C at 1.34 to 1.47 Å (118 to 123° apart)", "O2 and O3": "1 C at 1.21 to 1.22 Å"}, "lowest_mixture_of_other_formulas": [{"formula": "CH4", "space_group": "I-43m", "share_of_atoms": 0.379, "formation_energy_eV_per_atom": -0.258, "structure_is_from": "the Materials Project"}, {"formula": "H2O", "space_group": "R-3", "share_of_atoms": 0.364, "formation_energy_eV_per_atom": -1.067, "structure_is_from": "the Materials Project"}, {"formula": "C", "share_of_atoms": 0.258}], "energy_above_that_mixture_meV_per_atom": 125}, "structure": {"cell": {"a": 6.827, "b": 6.945, "c": 11.881, "alpha": 105.92, "beta": 98.03, "gamma": 97.56}, "sites": [["C", "2i", 0.0442, 0.231, 0.397], ["C", "2i", 0.0726, 0.6081, 0.2147], ["C", "2i", 0.1553, 0.9052, 0.6249], ["C", "2i", 0.173, 0.6342, 0.114], ["C", "2i", 0.2213, 0.5985, 0.3219], ["C", "2i", 0.2353, 0.2833, 0.0766], ["C", "2i", 0.2816, 0.3893, 0.3041], ["C", "2i", 0.2933, 0.1452, 0.9689], ["C", "2i", 0.369, 0.2964, 0.194], ["C", "2i", 0.4, 0.7736, 0.3593], ["C", "2i", 0.4135, 0.605, 0.7972], ["H", "2i", -0.001, 0.7389, 0.2418], ["H", "2i", 0.0432, 0.5284, 0.8165], ["H", "2i", 0.0783, 0.2317, 0.0791], ["H", "2i", 0.1387, 0.0314, 0.5881], ["H", "2i", 0.137, 0.616, 0.3949], ["H", "2i", 0.1823, 0.1325, 0.8906], ["H", "2i", 0.2211, 0.9634, 0.7191], ["H", "2i", 0.2564, 0.818, 0.5775], ["H", "2i", 0.2923, -0.0054, 0.9799], ["H", "2i", 0.328, 0.569, 0.7069], ["H", "2i", 0.3664, 0.1373, 0.192], ["H", "2i", 0.3481, 0.9188, 0.3875], ["H", "2i", 0.3406, 0.708, 0.8578], ["H", "2i", 0.3857, 0.3931, 0.3838], ["H", "2i", 0.4034, 0.4651, 0.8226], ["H", "2i", 0.4423, 0.2054, 0.9567], ["H", "2i", 0.4803, 0.7784, 0.2867], ["H", "2i", 0.5082, 0.7617, 0.433], ["O", "2i", 0.0979, 0.247, 0.2953], ["O", "2i", 0.1455, 0.3164, 0.4952], ["O", "2i", 0.1908, 0.7908, 0.0866], ["O", "2i", 0.2509, 0.4804, 0.0527]], "relaxed_in": "r²SCAN+rVV10", "before_relaxation": {"source": "a measured one from the Crystallography Open Database", "space_group": "P-1", "cell": {"a": 7.008, "b": 7.156, "c": 11.975, "alpha": 106.04, "beta": 97.62, "gamma": 99.67}, "sites": [["C", "2i", 0.0482, 0.2325, 0.3974], ["C", "2i", 0.0811, 0.5999, 0.2123], ["C", "2i", 0.1471, 0.9072, 0.6239], ["C", "2i", 0.1805, 0.6238, 0.1119], ["C", "2i", 0.2241, 0.593, 0.3192], ["C", "2i", 0.2306, 0.2824, 0.0765], ["C", "2i", 0.2791, 0.3905, 0.3026], ["C", "2i", 0.2809, 0.1443, 0.9693], ["C", "2i", 0.3606, 0.2965, 0.1928], ["C", "2i", 0.4036, 0.7661, 0.3567], ["C", "2i", 0.4232, 0.6085, 0.799], ["H", "2i", 0.024, 0.715, 0.2363], ["H", "2i", 0.025, 0.522, 0.8148], ["H", "2i", 0.0933, 0.2384, 0.0785], ["H", "2i", 0.135, 0.006, 0.589], ["H", "2i", 0.15, 0.607, 0.383], ["H", "2i", 0.185, 0.132, 0.8992], ["H", "2i", 0.209, 0.961, 0.7048], ["H", "2i", 0.232, 0.836, 0.5809], ["H", "2i", 0.273, 0.014, 0.9778], ["H", "2i", 0.347, 0.58, 0.7195], ["H", "2i", 0.3518, 0.159, 0.1921], ["H", "2i", 0.361, 0.89, 0.3801], ["H", "2i", 0.365, 0.698, 0.8522], ["H", "2i", 0.3727, 0.3967, 0.3731], ["H", "2i", 0.406, 0.484, 0.8187], ["H", "2i", 0.414, 0.195, 0.9578], ["H", "2i", 0.476, 0.768, 0.2931], ["H", "2i", 0.498, 0.763, 0.4266], ["O", "2i", 0.0972, 0.2485, 0.2953], ["O", "2i", 0.1487, 0.3193, 0.4935], ["O", "2i", 0.2006, 0.7739, 0.0829], ["O", "2i", 0.2551, 0.4741, 0.0524]]}}, "measured": ["Measured at 100 K: a = 7.008 Å, b = 7.156 Å, c = 11.975 Å, α = 106.04°, β = 97.62° and γ = 99.67° (Nature Communications, 2017; COD 1547712). The relaxed volume is 5.5% smaller. In the measured cell, the relaxed fractional coordinates put every atom but H within 0.15 Å of its measured place, and every H within 0.27 Å. A measured place of H is often rough, above all where it was found with X-rays, which hardly see H and put it too near the atom that it is bonded to."], "notes_on_the_results": {"notes": ["Its volume ends 6% smaller than in the measured structure from which it began. The calculation leaves out thermal and zero-point expansion.", "The strongest bonds, judged by their lengths, form separate C₁₁H₁₈O₄ groups, and the shortest contact between those is H–H at 2.13 Å. Between atoms other than H it is C–O at 3.14 Å.", "No moments survive from a start with parallel spins.", "The band gap is direct, at the zone-boundary point k = (0, 0.5, 0). Here k is in the reciprocal axes of the conventional cell."]}, "run_times": {"relaxation_and_ground_state": ["The learned potential PET-MAD, first guess at the structure, which DFT may not use (66 atoms): 34 s on 4 vCPUs (AMD EPYC).", "r²SCAN+rVV10 single point (66 atoms, 24 k-points, spin-polarised): 22 s on 16 vCPUs (Intel Xeon).", "r²SCAN+rVV10 relaxation, 3 runs (66 atoms): from 6 s (24 k-points, 2 steps) to 45 s (24 k-points, 14 steps) on 16 vCPUs, summing to 62 s.", "r²SCAN+rVV10 single point with band energies, 2 runs (66 atoms, 24 k-points): 10 s (bands at 47 k-points) and 15 s (bands at 81 k-points) on 16 vCPUs (AMD EPYC).", "Together these used 31 vCPU-minutes."]}}